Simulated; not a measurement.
{"formula": "Rb3TlTh2S6", "space_group": "C2/m", "property": "band gap", "method": {"name": "HSE06, without phonons or spin–orbit coupling, but for the values that name the coupling", "program": "dft", "known_error": "In our tests on 150 semiconductors to which it gave 1 to 4 eV, HSE06 missed the measured gap by 0.3 eV on average, and was up to about 1 eV too narrow in ionic ones."}, "notes": ["HSE06's band edges were sought on its k-mesh, at points where the ground state's bands lie at or near their edges, and where its own levels pointed to a narrower gap. So a place that symmetry doesn't fix is usually taken from those bands, and is only rough.", "The change that spin–orbit coupling makes to the gap is from HSE06 made self-consistent with it.", "Coordinates of k are in the reciprocal axes of the conventional cell."], "structure": {"cell": {"a": 19.424, "b": 4.252, "c": 9.165, "beta": 104.87}, "sites": [["Rb", "2a", 0, 0, 0], ["Rb", "4i", 0.3491, 0, 0.6647], ["Tl", "2c", 0, 0, 0.5], ["Th", "4i", 0.3332, 0, 0.1702], ["S", "4i", 0.1753, 0, 0.6361], ["S", "4i", 0.1791, 0, 0.0488], ["S", "4i", 0.4728, 0, 0.2393]], "relaxed_in": "r²SCAN+rVV10", "starting_structure": "a calculated one from the Alexandria database"}, "values": {"band_gap_eV": 2.25, "gap_type": "indirect", "valence_top_at": "zone-boundary point k = (0, 0, 0.5)", "conduction_bottom_at": "zone-boundary point k = (1, 0, 0)", "least_direct_gap_eV": 2.52, "least_direct_gap_at": "near k = (0.83, 0, 0.08)", "band_gap_with_spin_orbit_eV": 2.23, "least_direct_gap_with_spin_orbit_eV": 2.51}, "ground_state": {"method": "r²SCAN+rVV10", "program": "dft", "energy_above_hull_meV_per_atom": 31, "band_gap_eV": 1.83, "band_gap_with_spin_orbit_eV": 1.81, "magnetic_order": "none"}, "run_times": {"this_property": ["HSE06 single point with band energies, 2 runs (12 atoms): 18 s (15 k-points, bands at 3 k-points) and 31 s (36 k-points, bands at 7 k-points) on 16 vCPUs (Intel Xeon).", "HSE06+SOC single point with band energies (12 atoms, 15 k-points, bands at 3 k-points): 58 s on 16 vCPUs (AMD EPYC).", "Together these used 29 vCPU-minutes."]}}